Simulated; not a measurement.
{"property": "capture of carriers at a defect's level", "host": "anatase TiO₂", "formula": "TiO2", "space_group": "I4_1/amd", "defect": "Co on a site of Ti", "symbol": "Co_Ti", "level": "(-1/-2)", "series": ["Capture at the levels of Co_Ti in anatase TiO₂", "Capture at the (-1/-2) level of Co_Ti in anatase TiO₂, alone and with a neighbouring defect", "Capture at the (-1/-2) level of defects on a site of Ti in anatase TiO₂", "Capture at the (-1/-2) level of Co on a cation's site, in several hosts"], "method": "Every value is calculated by DFT, and not measured, in our plane-wave PAW DFT code. Each is under its method's name: the screened hybrid HSE06; DD-r²SCAN, which is r²SCAN with a share of 1/ε∞ = 0.166 of unscreened exact exchange; the middle-range hybrid HISS; or plain r²SCAN, whose gap is too narrow. The cell has 162 sites, on r²SCAN's lattice, with one mean-value k-point and smooth cutoffs centred on 510 eV (HSE06 and HISS) and 540 eV (DD-r²SCAN and r²SCAN). Each charge's start came from a search of many sites, shapes and spins in r²SCAN and HSE06. HSE06 relaxed those starts. To find two states that a downhill path joins, one charge's structure is then given the other charge and relaxed. Each method relaxed both states at those spins, and followed each along the line through the minima, with closed shells kept unpolarised. Lower electronic states were searched for at both minima's structures, and not at the other points. The points take a looser SCF tolerance than the default, which moved a test's energy by under 0.2 meV. Where the carrier leaves its orbital on the defect, the difference of the two curves is extended as a straight line. Levels have Kumagai and Oba's correction (Phys. Rev. B 89, 195205), and count from that method's own band edges. The ions beyond the cell are added, as a second vibration that a point charge displaces, to the relaxation energies, Huang–Rhys factors, light, barriers and cross-sections. Cross-sections follow Alkauskas, Yan and Van de Walle (Phys. Rev. B 90, 075202), on each method's anharmonic curves. All take HSE06's electron–phonon coupling with the bands within 26 meV of the edge, uncorrected for the cell's charge, and a point charge's Sommerfeld factor at HSE06's harmonic mean mass. That analysis is by our own code. There is no spin–orbit coupling, dispersion term, vibrational entropy or narrowing of the gap by vibrations.", "lab_check": {"result": "This kind missed most of the marks that were set before it was compared with measurements. Only its levels passed. The figures are HSE06's, mostly for Si, Ge and GaN, and no gate oxide or silicon nitride was checked.", "levels": "Passed in HSE06 and DD-r²SCAN, and missed in the other two. 55 of 57 were found, and missed by 0.13 eV on average (10% of the gap), and by up to 0.67. DD-r²SCAN's missed by 0.13, HISS's by 0.18 and r²SCAN's by 0.28. Differences within a host missed by 0.14 eV, which is 90% of their mean size, though those over 0.2 eV had the right sign in 93% of pairs. The only three in oxides (Ga₂O₃ and ZnO) were all about 0.4 eV too shallow (34 to 71% of their depth). HSE06's gaps of GaN and AlN are 8% too narrow, and the other hybrids' 5 to 16% too wide. Oxides' gaps may be further off.", "relaxation_energies": "Missed. 20 were too large by 0.17 eV on average (53% of the measured mean), as an offset and not a factor, and the other hybrids' were larger still. In GaN about 0.07 eV of that comes from how the measured ones are defined. Changes within a host were good to 28%, and those over 0.1 eV had the right sign in 96% of pairs. Ten phonon energies were 37% too low, largely as they leave out the ions beyond the cell.", "light": "Missed. All 16 energies were too low, by 0.45 eV on average (17%; DD-r²SCAN's missed by 12% and HISS's by 11%) and by up to 1.3 in ZnO, though changes over 0.2 eV within a host all had the right sign. Ten widths in GaN were within 11% on average, but their order was unreliable.", "cross_sections": "Missed badly. 30 of 44 got a value. The 16 that release under three times their relaxation energy were off by a median factor of 10, and by up to 10⁵. The other 14 were off by a median factor of about 6,000, and by up to 10¹⁰ or more, nearly all too low, as were all 7 at attractive centres.", "barriers": "Missed. The cross-sections' own had a value for only 11, which missed by 0.02 eV on average, or as much as their size. Of the 16 classical barriers on the curves, 8 were under 0.1 eV, and the rest were 0.12 to 2.3 eV. So a high barrier or a small cross-section here doesn't show that the real capture is slow."}, "known_error": "A random sample, of 69 levels of 25 defects, was repeated in HSE06 in a cell about twice as large, at one k-point. In gaps over 2 eV the levels moved by 0.3% of the gap on average, the relaxation energies by 1.5% of their mean and the barriers by 5% of theirs. In narrower gaps those were 1.3%, 7% and 27%, the last mostly in a few cases. Cross-sections typically moved under twofold, but at worst by over 10⁵ (in Ge). By the later, fuller set of those repeats, about one in nine distances between the minima, and one in seven Huang–Rhys factors, moved by 10% or more. Searching 26 crossings in all coordinates changed their barriers by about 20% of their mean, and lowered 5 by over 0.1 eV. In a small cell, VASP's HSE06 repeated 172 sums of the two relaxation energies to 0.3% of their mean in the wider gaps, and to 0.5% in the narrower. In one more it ended in another electronic state, and was 55% higher. A barrier that rests on an extended curve is rough. Searching 47 defects again, with three times the random moves, found a state that was over 0.1 eV lower at 5 of their 154 stable charges (3%), all in oxides.", "definitions": "Q is the mass-weighted distance along the straight line from the higher charge's minimum (x = 0) to the lower's (x = 1). A charge's relaxation energy is its energy at the other's structure above its own minimum. Its phonon energy is from the cell's curvature along Q about that minimum, and its Huang–Rhys factor counts the phonons in its relaxation. A barrier on the curves is the least classical energy at which the two states meet, with the carrier at its band's edge. Tunnelling or a crossing off the line can make a real activation energy far lower, and a repulsive centre's field adds to it. Marcus's is (released − λ)²/4λ, for the mean relaxation energy λ, where the two are within twofold. A capture is inverted if it releases more than the final charge's relaxation energy. Light's energies are vertical ones, between the level and that band's edge. They're given where they lie in the gap and both charges keep the carrier on the defect, and don't show that it glows. A width is at half height, for a Gaussian. It takes one vibration along the line for all those in the cell, and so is narrower than they would give wherever soft and stiff ones both take part. A cross-section is for direct capture by many phonons alone, into one final structure, and is the coefficient over √(3kT/m), with the density-of-states mass. It leaves out capture through excited or hydrogen-like states, other vibrations, Auger capture and light, so a real one can be far larger. The carrier is taken to be in its band, though many oxides trap holes by themselves. A host's atom between the sites, with an empty site beside it, has sometimes just swung aside by about 1 Å, with its bonds whole. A small v is a vacancy.", "notes_with_values_in_HSE06_unless_they_name_another_method": ["In this host HSE06 traps a hole with no defect, about 0.51 eV from its band's edge. So a defect binds one only by as much as its level is deeper than that.", "Some of these results are doubtful; see the notes after them."], "band_gap_eV": {"HSE06": 3.68, "DD-r²SCAN": 3.97, "HISS": 4.47, "r²SCAN": 2.52}, "level_above_valence_band_eV": {"HSE06": 2.32, "DD-r²SCAN": 2.52, "HISS": 2.66, "r²SCAN": 1.85}, "distance_between_the_minima_u½Å": {"HSE06": 1.39, "DD-r²SCAN": 1.37, "HISS": 1.44, "r²SCAN": 1.28}, "longest_move_of_an_atom_Å": {"HSE06": 0.14, "DD-r²SCAN": 0.14, "HISS": 0.18, "r²SCAN": 0.11}, "part_of_each_relaxation_energy_from_ions_beyond_the_cell_eV": 0.24, "states": [{"charge": -1, "net_spin_μB": 4, "structure_in_HSE06": "One Co lies on a 6-fold site of Ti, with 6 O at 1.89 to 2.09 Å.", "relaxation_energy_eV": {"HSE06": 0.88, "DD-r²SCAN": 0.87, "HISS": 1.02, "r²SCAN": 0.67}, "phonon_energy_meV": {"HSE06": 55, "DD-r²SCAN": 55, "HISS": 59, "r²SCAN": 49}, "Huang_Rhys_factor": {"HSE06": 14.0, "DD-r²SCAN": 14.0, "HISS": 15.0, "r²SCAN": 11.0}}, {"charge": -2, "net_spin_μB": 3, "structure_in_HSE06": "One Co lies on a 6-fold site of Ti, with 6 O at 2.02 to 2.13 Å.", "relaxation_energy_eV": {"HSE06": 0.86, "DD-r²SCAN": 0.84, "HISS": 0.98, "r²SCAN": 0.63}, "phonon_energy_meV": {"HSE06": 51, "DD-r²SCAN": 51, "HISS": 53, "r²SCAN": 45}, "Huang_Rhys_factor": {"HSE06": 15.0, "DD-r²SCAN": 14.0, "HISS": 16.0, "r²SCAN": 11.0}}], "electron_capture": {"reaction": "Co_Ti(-1) + e⁻ → Co_Ti(-2)", "centre": "repulsive", "energy_released_eV": {"HSE06": 1.36, "DD-r²SCAN": 1.45, "HISS": 1.8, "r²SCAN": 0.67}, "barrier_rests_on_an_extended_curve_in": "DD-r²SCAN and r²SCAN", "barrier_on_the_curves_eV": {"HSE06": 0.08, "r²SCAN": 0.0}, "Marcus's_barrier_eV": {"HSE06": 0.07, "DD-r²SCAN": 0.1, "HISS": 0.16, "r²SCAN": 0.0}, "emitted_light_eV": {"HSE06": 0.5, "DD-r²SCAN": 0.61, "HISS": 0.82}, "its_width_at_0_K_eV": {"HISS": 0.59}, "absorbed_light_that_frees_the_carrier_eV": {"HSE06": 2.24, "DD-r²SCAN": 2.32, "HISS": 2.82, "r²SCAN": 1.34}, "direct_multiphonon_cross_section_at_300_K_cm²": {"HSE06": 1.1e-16, "DD-r²SCAN": 5.2e-17, "HISS": 1.5e-17, "r²SCAN": 4.9e-16}, "its_range_among_the_hybrids_in_decades": 0.9, "in_HSE06": {"coupling_eV_per_u½Å": 0.02, "coupling_taken_at": "Co_Ti(-2)", "Sommerfeld_factor_at_300_K": 0.28, "coefficient_at_300_K_cm³_per_s": 1.4e-09, "cross_section_cm²": {"150 K": 7.9e-17, "450 K": 1.4e-16}, "its_activation_energy_near_300_K_eV": 0.01}}, "hole_capture": {"reaction": "Co_Ti(-2) + h⁺ → Co_Ti(-1)", "centre": "attractive", "energy_released_eV": {"HSE06": 2.32, "DD-r²SCAN": 2.52, "HISS": 2.66, "r²SCAN": 1.85}, "barrier_rests_on_an_extended_curve_in": "HSE06, DD-r²SCAN and r²SCAN", "Marcus's_barrier_eV": {"HSE06": 0.6, "DD-r²SCAN": 0.8, "HISS": 0.69, "r²SCAN": 0.55}, "emitted_light_eV": {"HSE06": 1.44, "DD-r²SCAN": 1.65, "HISS": 1.65, "r²SCAN": 1.18}, "its_width_at_0_K_eV": {"HSE06": 0.56, "DD-r²SCAN": 0.56, "HISS": 0.59, "r²SCAN": 0.49}, "absorbed_light_that_frees_the_carrier_eV": {"HSE06": 3.18, "DD-r²SCAN": 3.36, "HISS": 3.64, "r²SCAN": 2.48}, "doubts_on_the_cross_section": "An attractive centre often captures much faster through its hydrogen-like states.", "direct_multiphonon_cross_section_at_300_K_cm²": {"HSE06": 5.8e-20, "DD-r²SCAN": 4e-21, "HISS": 4.7e-21, "r²SCAN": 2.8e-19}, "its_range_among_the_hybrids_in_decades": 1.2, "in_HSE06": {"coupling_eV_per_u½Å": 0.017, "coupling_taken_at": "Co_Ti(-2)", "Sommerfeld_factor_at_300_K": 8.1, "coefficient_at_300_K_cm³_per_s": 5.6e-13, "cross_section_cm²": {"150 K": 3.5e-20, "450 K": 1.8e-19}, "its_activation_energy_near_300_K_eV": 0.05}}, "agreement_between_methods": {"the_level_lies": {"in the gap's upper half": "HSE06, DD-r²SCAN, HISS and r²SCAN"}, "the_lower_barrier_on_the_curves_is": {"the electron's": "HSE06, DD-r²SCAN, HISS and r²SCAN"}, "the_electron's_capture_is": {"inverted": "HSE06, DD-r²SCAN, HISS and r²SCAN"}, "the_hole's_capture_is": {"inverted": "HSE06, DD-r²SCAN, HISS and r²SCAN"}, "range_of_λ_among_the_hybrids_as_percent_of_its_mean": 15}, "atoms_in_HSE06": {"orbital_that_takes_the_carrier": "By Löwdin's projections at x = 0.5 and one k-point, which can make like atoms differ, it has 85% on Co1 (mostly d), and 0% on the half of the atoms that is furthest from the defect.", "bonds_and_near_distances_that_change_most_Å_from_-1_to_-2": ["O2–Co1 1.955 → 2.128", "O1–Co1 1.885 → 2.020", "Ti3–O1 1.918 → 1.833", "Ti1–O2 1.923 → 1.855", "Ti1–O7 1.950 → 2.015", "O2–Ti2 1.928 → 1.867"], "columns": "atom | place at x = 0, in Å from the defect's middle | move to x = 1, in Å | moments at x = 0 and 1, in μB | Bader charges likewise", "nearest_atoms": ["Co1 | 0.00 0.00 0.00 | -0.07 0.01 0.04 | 3.19 2.68 | 1.85 1.46", "O1 | 1.82 0.00 0.47 | 0.07 -0.03 0.03 | 0.16 0.04 | -1.20 -1.19", "O2 | -0.08 0.00 -1.95 | 0.02 0.01 -0.14 | 0.16 0.04 | -1.20 -1.20", "O3 | -0.09 1.94 -0.40 | -0.01 0.03 -0.03 | 0.08 0.04 | -1.19 -1.19", "O4 | -0.09 -1.95 -0.40 | -0.01 -0.02 -0.03 | 0.08 0.03 | -1.19 -1.18", "O5 | -1.97 0.00 0.47 | -0.08 -0.03 0.04 | 0.08 0.03 | -1.19 -1.18", "O6 | -0.06 0.00 2.09 | -0.01 0.02 0.08 | 0.09 0.04 | -1.19 -1.20", "Ti1 | -0.08 -1.89 -2.34 | 0.01 0.05 0.01 | 0.01 0.01 | 2.45 2.44", "Ti2 | -0.08 1.89 -2.34 | 0.01 -0.03 0.00 | 0.01 0.01 | 2.45 2.44", "Ti3 | 3.69 0.00 0.05 | -0.02 0.00 0.01 | 0.03 0.02 | 2.45 2.43", "O7 | -0.07 -3.80 -1.96 | 0.01 -0.02 -0.02 | 0.00 0.00 | -1.23 -1.23"]}, "curves_in_HSE06": {"columns": "x | Q in u½Å | the cell's energy in eV above its own minimum, of Co_Ti(-1) | of Co_Ti(-2). Brackets mark a point that the curve leaves out, as one charge's electrons are changing their state there or before it, and a dash one that wasn't obtained.", "points": ["-1.76 | -2.45 | 2.625 | –", "-1.33 | -1.85 | 1.422 | –", "-0.90 | -1.25 | 0.619 | (2.273)", "-0.46 | -0.64 | 0.152 | 1.327", "0.00 | 0.00 | 0.000 | 0.617", "0.25 | 0.35 | 0.042 | 0.344", "0.50 | 0.69 | 0.166 | 0.152", "0.75 | 1.04 | 0.365 | 0.038", "1.00 | 1.39 | 0.637 | 0.000", "1.48 | 2.06 | (1.279) | 0.137", "2.01 | 2.79 | – | 0.596", "2.55 | 3.54 | – | 1.397", "3.12 | 4.34 | – | 2.598"]}, "host_crystal": {"primitive_cell_Å": ["-3.7775 0.0000 0.0000", "0.0000 -3.7775 0.0000", "1.8888 1.8888 4.7904"], "supercell_matrix": [[2, -1, 2], [1, -2, -2], [4, 1, 1]], "nearest_image_Å": 12.8, "means_over_directions_in_r²SCAN": {"optical_permittivity": 6.02, "static_permittivity": 47.8, "mean_longitudinal_optical_phonon_meV": 100}, "masses_of_one_band_and_valley_in_HSE06": {"electron": {"density_of_states": 0.86, "harmonic_mean": 0.61}, "hole": {"density_of_states": 1.5, "harmonic_mean": 1.4}}}, "notes_on_the_results": {"notes_with_values_in_HSE06_unless_they_name_another_method": ["In r²SCAN a second electron changes its orbital between the two states, so a real capture probably passes through an excited state."]}, "run_times": ["HSE06 relaxation and search for lower electronic states in our DFT code, 3 runs (162 atoms): 73 to 98 s each on one H100.", "HSE06 in our DFT code: both charges' relaxations, the points of both curves, and the searches for lower electronic states (162 atoms): 486 s on one H100.", "HSE06 relaxation of the perfect supercell, and band edges in the primitive cell, in our DFT code (162 atoms): 15 s on one H100.", "HSE06 electron–phonon couplings with the band edges in our DFT code (162 atoms): 158 s on one H100.", "DD-r²SCAN in our DFT code: both charges' relaxations, the points of both curves, and the searches for lower electronic states (162 atoms): 547 s on one H100.", "DD-r²SCAN relaxation of the perfect supercell, and band edges in the primitive cell, in our DFT code (162 atoms): 18 s on one H100.", "HISS in our DFT code: both charges' relaxations, the points of both curves, and the searches for lower electronic states (162 atoms): 753 s on one H100.", "HISS relaxation of the perfect supercell, and band edges in the primitive cell, in our DFT code (162 atoms): 43 s on one H100.", "r²SCAN in our DFT code: both charges' relaxations, the points of both curves, and the searches for lower electronic states (162 atoms): 2,946 s on 32 vCPUs (AMD EPYC 9755).", "r²SCAN relaxation of the perfect supercell, and band edges in the primitive cell, in our DFT code (162 atoms): 27 s on 32 vCPUs (AMD EPYC 9755)."]}